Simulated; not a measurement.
{"formula": "NaBr", "space_group": "Fm-3m", "property": "the elastic constants, and the bulk, shear and Young's moduli", "method": {"name": "small strains, starting from the crystal as relaxed in optB86b-vdW", "program": "VASP 6.6.1", "run_in": "optB86b-vdW", "as_run": ["VASP strained the relaxed crystal, in optB86b-vdW."], "in_general": "The cell is strained slightly along each independent direction, its atoms are relaxed, and the elastic constants are read from the stresses, in the ground state's own method and magnetic order. The moduli are Hill's means for a dense polycrystal at 0 K. They say how a perfect crystal gives at first, and nothing of when it yields or breaks. Our DFT code, VASP or ABINIT gives the forces and stresses, and our own scripts fit the constants to them. Outside our DFT code they also relax the atoms, and they correct VASP's stress for its cutoff."}, "notes": ["VASP strained the relaxed crystal, in optB86b-vdW."], "structure": {"cell": {"a": 5.946}, "sites": [["Na", "4a", 0, 0, 0], ["Br", "4b", 0.5, 0.5, 0.5]], "relaxed_in": "optB86b-vdW", "starting_structure": "a measured one from the Crystallography Open Database"}, "values": {"bulk_modulus_in_GPa": 22, "shear_modulus_in_GPa": 13, "Young's_modulus_in_GPa": 33}, "notes_on_the_results": {"notes": ["Elastic constants in GPa (atoms relaxed under strains of about 1%): C₁₁ = 48.6, C₁₂ = 8.8, C₄₄ = 10.1.", "A polycrystal, by Hill's mean: bulk modulus 22.1 GPa, shear modulus 13.3 GPa, Young's modulus 33.2 GPa, Poisson's ratio 0.25."]}, "run_times": {"this_calculation": ["The learned potential PET-OMat, finite-difference Hessian to precondition DFT's relaxation, 2 runs (2 atoms): 1 s each on 4 vCPUs (AMD EPYC).", "VASP, optB86b-vdW relaxation in a fixed cell for the elastic constants, 2 runs (2 atoms, 7×7×7 k-mesh, 1 step): 16 to 17 s each on 16 vCPUs (AMD EPYC).", "Together these used 8.9 vCPU-minutes."]}}